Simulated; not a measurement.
{"formula": "La2PtCu3Sn4", "space_group": "P-4m2", "property": "electric field gradients and quadrupole couplings", "method": {"name": "r²SCAN", "program": "dft", "known_error": "These runs use's own PAW data, which differ from the ground state's."}, "notes": ["The gradients are for atoms at rest. Vzz is the tensor's principal value of largest size. A coupling is the size of eQVzz/h, for the isotope's tabulated quadrupole moment Q (Stone, IAEA, INDC(NDS)-0833, 2021). A site's number counts its element's sites in the structure's order.", "Spin–orbit coupling is left out, which can move the gradients at and beside Pt and Sn. In our tests it moved some heavy elements' by next to nothing, and Bi's in Bi₂Se₃ by over half.", "We haven't compared a gradient at Pt with measurement, so the known error doesn't cover it."], "caution": "Some of these results are doubtful; see the notes after them.", "values": {"sites": {"La": {"Vzz_1e21_V_per_m2": 2.0, "asymmetry": 0.99, "isotope": "139La", "quadrupole_coupling_size_MHz": 9.95, "highest_NQR_line_MHz": 1.91}, "Pt": {"Vzz_1e21_V_per_m2": -6.14, "asymmetry": 0.0, "Vzz_axis": "along c"}, "Cu1": {"Vzz_1e21_V_per_m2": -0.96, "asymmetry": 0.0, "isotope": "63Cu", "quadrupole_coupling_size_MHz": 5.09, "highest_NQR_line_MHz": 2.55}, "Cu2": {"Vzz_1e21_V_per_m2": null}, "Sn1": {"Vzz_1e21_V_per_m2": -18.3, "asymmetry": 0.0}, "Sn2": {"Vzz_1e21_V_per_m2": -18.1, "asymmetry": 0.0}, "Sn3": {"Vzz_1e21_V_per_m2": -2.85, "asymmetry": 0.07}}}, "structure": {"cell": {"a": 4.554, "c": 10.535}, "sites": [["La", "2g", 0, 0.5, 0.2402], ["Pt", "1a", 0, 0, 0], ["Cu", "1b", 0.5, 0.5, 0], ["Cu", "2g", 0, 0.5, 0.6296], ["Sn", "1c", 0.5, 0.5, 0.5], ["Sn", "1d", 0, 0, 0.5], ["Sn", "2g", 0, 0.5, 0.8713]], "relaxed_in": "r²SCAN", "starting_structure": "a calculated one from the Alexandria database"}, "ground_state": {"method": "r²SCAN", "program": "dft", "energy_above_hull_meV_per_atom": 32, "magnetic_order": "none"}, "notes_on_the_results": {"notes": ["In 10²¹ V/m², Vzz comes out as +0.14 (asymmetry 0.04) at Cu2. That isn't given as a value, since it changes much with the k-points.", "At Pt, a coarser mesh of k-points changes the gradient by 5%.", "By Löwdin's projections in the DFT code, Pt's d orbitals hold 9.10 electrons, and dxy + dx²−y² − (dxz + dyz)/2 − dz² is +0.03, with z along the axis of Vzz. These counts move charge from anions to cations, so they compare only between sites with like neighbours, and to about 0.03 electron. A positive imbalance makes Vzz more positive, but uneven p orbitals, which aren't counted, often outweigh it.", "The gradient at Pt is what is left of large parts that cancel.", "At La, Cu1, Sn1, Sn2 and Sn3, a coarser mesh of k-points may change the gradient by up to a quarter, or by 0.04 × 10²¹ V/m² where it is small.", "Where the asymmetry is near 1, Vzz's sign and axis say little."]}, "run_times": {"this_property": ["r²SCAN single point with electric field gradients (10 atoms, 1,800 k-points): 2.1 min on 4 vCPUs (Intel Xeon).", "r²SCAN single point with electric field gradients on a coarser k-mesh as a check (10 atoms, 800 k-points): 53 s on 4 vCPUs (Intel Xeon).", "r²SCAN single point (10 atoms, 384 k-points): 49 s on 4 vCPUs (AMD EPYC).", "Together these used 15 vCPU-minutes."]}}